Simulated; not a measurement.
{"formula": "Li2Cr3(P2O7)2", "space_group": "P-1", "property": "band gap", "method": {"name": "HSE06, without phonons or spin–orbit coupling", "program": "dft", "known_error": "In our tests on 44 magnetic insulators of 3d metals, HSE06 missed the measured gap, mostly an edge of absorption, by 0.7 eV on average, and was usually too wide."}, "notes": ["Whether the gap is direct is judged in the zone of the magnetic cell, which is twice as large as the crystal's primitive cell and folds its bands.", "Excitations within a partly filled d shell can absorb light far below this gap.", "The remaining notes are on the crystal's structure and ground state.", "r²SCAN+U can choose the wrong magnetic order, or give one to a crystal that really has none."], "structure": {"cell": {"a": 6.002, "b": 6.573, "c": 7.33, "alpha": 74.8, "beta": 77.31, "gamma": 71.27}, "sites": [["Li", "2i", 0.3804, 0.9687, 0.2993], ["Cr", "1a", 0, 0, 0], ["Cr", "2i", 0.2185, 0.4876, 0.3319], ["P", "2i", 0.1743, 0.7458, 0.6662], ["P", "2i", 0.3556, 0.3181, 0.9293], ["O", "2i", 0.0002, 0.0564, 0.2639], ["O", "2i", 0.0581, 0.6469, 0.5541], ["O", "2i", 0.2097, 0.5688, 0.8654], ["O", "2i", 0.2475, 0.1668, 0.8749], ["O", "2i", 0.344, 0.2868, 0.1432], ["O", "2i", 0.3927, 0.7099, 0.1799], ["O", "2i", 0.4087, 0.7744, 0.5567]], "relaxed_in": "r²SCAN+U (U = 1 eV on Cr)", "starting_structure": "a calculated one from the Materials Project"}, "values": {"band_gap_eV": 4.63, "gap_type": "indirect, but nearly direct", "least_direct_gap_eV": 4.65, "sizes_of_the_largest_moments_within_atomic_spheres_μB": {"Cr": 3.15}}, "ground_state": {"method": "r²SCAN+U", "program": "dft", "energy_above_hull_meV_per_atom": 58, "band_gap_eV": 2.81, "magnetic_order": "antiferromagnetic"}, "run_times": {"this_property": ["HSE06 single point with band energies (46 atoms, 18 k-points, bands at 6 k-points, spin-polarised): 2.0 min on 32 vCPUs (Intel Xeon)."]}}